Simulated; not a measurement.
{"formula": "PSe", "space_group": "C2/m", "property": "effective masses", "method": {"name": "r²SCAN+rVV10 without spin–orbit coupling or phonons, as the bare bands' conductivity masses, averaged over each edge's carriers at 300 K", "program": "The DFT code and BoltzTraP2 26.3.1", "known_error": "In our tests against HSE06 with spin–orbit coupling, r²SCAN's mean masses were 8% off for the electrons of 12 semiconductors and 13% off for the holes of nine, which were mostly too light."}, "notes": ["A carrier's mass is the harmonic mean over directions.", "The distance to the next band is the least at one k-point, among the states within 0.1 eV of the edge.", "Coordinates of k are in the reciprocal axes of the conventional cell."], "caution": "The crystal's structure or ground state is in some doubt; see the notes after the results.", "structure": {"cell": {"a": 10.978, "b": 3.355, "c": 5.459, "beta": 94.65}, "sites": [["P", "4i", 0.0089, 0, 0.2049], ["Se", "4i", 0.3463, 0, 0.7641]], "relaxed_in": "r²SCAN+rVV10", "starting_structure": "a calculated one from the Alexandria database"}, "values": {"electron_mass_mₑ": 0.31, "electron_masses_by_direction_mₑ": {"along b": 0.23, "at 6° from the normal to the ab plane": 0.25, "at 6° from a": 0.83}, "electron_density_of_states_mass_mₑ": 0.44, "effective_density_of_conduction_states_at_300_K_per_cm3": 7.3e+18, "conduction_bottom_at": "zone-boundary point k = (1, 0, −0.5)", "distance_to_the_next_conduction_band_eV": 0.51, "hole_mass_mₑ": 0.74, "hole_masses_by_direction_mₑ": {"at 25° from [10−1]": 0.5, "along b": 0.73, "at 13° from [101]": 1.4}, "hole_density_of_states_mass_mₑ": 1.2, "effective_density_of_valence_states_at_300_K_per_cm3": 3.3e+19, "valence_top_at": "near k = (1, 0.08, 0)", "distance_to_the_next_valence_band_eV": 1.29}, "ground_state": {"method": "r²SCAN+rVV10", "program": "dft", "energy_above_hull_meV_per_atom": 54, "magnetic_order": "none"}, "notes_on_the_results": {"notes": ["The remaining notes are on the crystal's structure and ground state.", "The crystal lies 54 meV per atom above another structure of this formula, one from the Materials Project in space group P2_1/c.", "At its size, the gap in r²SCAN+rVV10 is typically 20 to 40% too narrow, by our tests, and can be under half the real one."]}, "run_times": {"this_property": ["r²SCAN+rVV10 single point with band energies, 5 runs (4 atoms, 216 k-points): from 10 s (bands at 148 k-points) to 12 s (bands at 278 k-points) on 4 vCPUs, summing to 54 s.", "BoltzTraP2, band interpolation and Boltzmann transport (4 atoms, 2 bands, 642 irreducible k-points): 12 s on 4 vCPUs (AMD EPYC).", "Together these used 4.4 vCPU-minutes."]}}